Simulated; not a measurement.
{"material": "amorphous SiO₂/largely crystalline HfO₂ with an oxide layer of 75% Ge and 25% Zr", "family": "dipole layers between amorphous silica and largely crystalline hafnia", "design": {"dopant": "Zr", "codopant": "Ge", "share": 75}, "added_cations_1e14_per_cm2": {"Ge": 5.44, "Zr": 1.81}, "method": "Learned potentials made this structure. NEP89 quenched the two films, and PET-MAD relaxed them, and then, with every mass set to 25 u, melted the middle of the stack at 5000 K, held it at 3200 K for 4.5 ps, cooled it to 1400 K in 9 ps and then to 100 K, and relaxed it. r²SCAN at 500 eV (PAW, Γ point, dipole correction) then relaxed it for up to 12 steps, towards 0.12 eV/Å. Atoms tagged 0 stayed where the potentials put them, and those tagged 2 moved as one body. The undoped stacks' and crystalline oxides' values were calculated beforehand in the DFT code, with the same PAW files. A threshold shift is the vacuum step of a blank, which is the same stack with a layer of HfO₂, less this stack's.", "check_against_measurements": "This method missed its check: for six elements, differences between mean shifts were 0.32 V off, where 0.25 was allowed and predicting no change gives 0.44. That supports a large change's direction, and not its size. The other quantities are unchecked. No measured shift was compared for Ge. No measured shift was compared for Zr.", "limits": "There is no silicon channel, gate metal or fixed charge, and the layer was put at the interface by hand. The potentials have no explicit long-range electrostatics. PET-MAD's energies favour large dipoles more than r²SCAN's do, so it probably exaggerates differences between layers. The slab's free faces can set its gap. The melt's height is fixed by an assumed volume for each oxide, which the added thickness mostly repeats.", "note": "This is one small glass. Its step scatters from glass to glass by 0.6 to 1.2 V, depending on the layer, so only the mean of many is a prediction. A state's shares are as the DFT code divides it among the atoms, and another division would give other shares.", "zero_of_the_shifts": "The blank only adds HfO₂ to HfO₂, which should shift nothing, yet its vacuum step lies 0.26 ± 0.05 V from that of the stack with no layer, for an unknown cause. So the zero of these shifts is unsure by about that much, and those from the blank were mostly more negative than the measured ones. This layer's mean shift is negative from the blank and positive from the stack with no layer, so the calculation doesn't show which way it moves a threshold.", "threshold_shift_of_all_cells_V": {"mean": -0.076, "standard_error": 0.07, "cells": 124, "mean_from_the_stack_with_no_layer": 0.179}, "r2SCAN": {"vacuum_step_hafnia_less_silica_eV": -2.111, "slab_gap_eV": 3.075, "highest_filled_state_shares": {"O": 0.95, "Si": 0.01, "Hf": 0.02, "Zr": 0.01, "Ge": 0.02}, "lowest_empty_state_shares": {"O": 0.53, "Si": 0.0, "Hf": 0.19, "Zr": 0.01, "Ge": 0.27}, "threshold_shift_V": 0.845, "largest_force_left_eV_per_angstrom": 0.082, "dopants": {"Ge": {"effective_coordination_number": 4.24, "oxygen_bond_angstrom": 1.79, "share_of_its_oxygens_on_Si": 0.21, "share_of_its_oxygens_on_Hf": 0.71}, "Zr": {"effective_coordination_number": 5.15, "oxygen_bond_angstrom": 2.066, "share_of_its_oxygens_on_Si": 0.27, "share_of_its_oxygens_on_Hf": 0.45}}, "Si_O_Si_bridges": 44, "oxygens_on_one_Si": 8, "O_O_bonds": 0}, "structure_from_the_learned_potentials": {"cell_angstrom": [10.5, 10.5, 29.0], "elements": "O O Si O O O O O O Si Si O Si Si Si O O O Si O O O Si O O O Si Si O O Si O O O Si O Si O O Si O O O O O Si O Si O Si Si O O Si Si Si O O O O O Si O O O O Si Si O O O O Hf O O Hf Hf O O Hf O O O Hf O O O O O O O O O Hf O O O Hf Hf O O Hf O Hf O O Hf O Hf O Hf O O O Hf O Hf Hf O O O O O Hf Hf O Hf Hf Hf Hf O O O O O O Hf O O O O Hf O O O Zr O O O Zr O Ge O O O Ge O O Ge Ge Ge O Ge O O O O O", "tags": "011110111000001011111011111000010110111000100010011000110110111011010101211221211111222112112222112221111222212121111222221121121111112211222222111111111111111111111111", "positions_angstrom": [[4.499, 5.243, 8.019], [1.84, 2.255, 9.676], [5.94, 4.608, 11.666], [9.222, 2.238, 19.92], [4.857, 8.03, 11.781], [5.368, 9.921, 7.848], [7.414, 5.22, 11.868], [9.351, 9.384, 11.244], [10.352, 5.601, 10.472], [0.792, 3.009, 8.669], [7.914, 2.068, 6.395], [8.447, 5.785, 8.528], [2.76, 0.124, 5.654], [0.438, 2.083, 5.884], [9.333, 6.588, 9.624], [2.792, 8.955, 5.241], [3.366, 10.172, 14.014], [10.287, 7.893, 9.25], [0.558, 6.11, 11.879], [8.196, 7.196, 10.573], [1.188, 10.067, 10.236], [0.823, 3.657, 5.5], [5.233, 8.613, 10.329], [5.935, 1.299, 9.797], [7.675, 8.158, 12.929], [8.047, 1.594, 11.204], [1.601, 1.069, 10.813], [3.788, 9.513, 8.042], [1.086, 4.467, 7.95], [6.609, 2.054, 5.39], [2.963, 7.455, 6.072], [5.478, 7.356, 9.302], [4.731, 3.863, 5.764], [5.963, 3.028, 11.938], [4.693, 5.943, 9.468], [4.02, 1.155, 5.236], [3.96, 6.718, 12.164], [0.918, 7.684, 11.599], [6.708, 9.297, 10.604], [8.201, 5.135, 7.071], [9.337, 1.757, 5.642], [6.716, 5.608, 6.502], [0.242, 1.524, 11.627], [8.079, 3.522, 7.099], [2.84, 0.066, 7.274], [6.01, 0.874, 8.264], [5.639, 4.806, 10.113], [5.057, 2.26, 5.922], [9.622, 5.495, 6.301], [9.471, 2.385, 11.11], [6.395, 1.58, 11.318], [3.342, 8.028, 7.549], [1.396, 0.926, 5.194], [5.08, 5.308, 6.489], [2.06, 4.156, 13.814], [8.642, 4.928, 12.814], [7.493, 1.018, 7.585], [2.925, 1.004, 11.682], [4.877, 5.399, 12.596], [1.676, 6.366, 6.089], [3.5, 6.23, 10.585], [7.948, 8.555, 11.404], [9.891, 2.981, 9.629], [4.261, 6.503, 5.691], [3.93, 9.421, 9.694], [9.795, 6.038, 12.93], [0.707, 5.04, 6.438], [0.232, 8.799, 10.578], [0.707, 1.94, 7.466], [1.705, 5.081, 12.458], [5.08, 1.998, 7.535], [5.529, 0.61, 12.286], [9.129, 4.742, 22.267], [5.636, 10.268, 20.116], [3.841, 4.656, 18.125], [3.878, 2.155, 23.372], [7.378, 2.156, 23.374], [7.484, 9.628, 15.225], [5.627, 6.104, 23.747], [4.064, 6.372, 19.485], [2.001, 10.351, 20.254], [0.195, 8.261, 18.31], [0.407, 5.138, 18.229], [5.557, 8.96, 18.234], [0.374, 8.878, 21.991], [9.13, 3.3, 23.796], [3.877, 8.878, 21.988], [2.271, 2.323, 19.609], [3.643, 9.841, 18.482], [3.881, 6.156, 21.788], [2.285, 7.581, 19.274], [7.749, 1.818, 15.124], [7.372, 8.876, 21.989], [9.122, 9.99, 22.274], [7.375, 6.158, 21.788], [9.123, 0.856, 23.746], [7.486, 2.704, 18.228], [9.144, 3.814, 18.504], [5.625, 9.994, 22.277], [7.382, 3.628, 21.98], [2.126, 3.297, 23.79], [0.516, 6.51, 19.692], [2.139, 5.122, 20.106], [4.226, 3.275, 15.479], [9.077, 5.017, 20.13], [0.378, 6.158, 21.787], [5.63, 4.744, 22.265], [5.626, 0.859, 23.753], [0.374, 7.401, 23.377], [9.168, 10.255, 19.838], [3.876, 7.402, 23.377], [5.661, 7.582, 20.018], [9.122, 8.546, 23.801], [5.712, 5.013, 20.006], [5.77, 3.777, 18.215], [4.623, 7.235, 17.817], [7.327, 6.468, 19.718], [0.376, 2.154, 23.371], [2.125, 6.102, 23.743], [3.88, 3.626, 21.978], [2.126, 0.855, 23.744], [0.374, 0.907, 21.787], [5.951, 4.422, 16.102], [7.25, 1.23, 19.612], [7.372, 7.402, 23.378], [7.465, 5.271, 18.017], [0.477, 1.161, 19.696], [2.125, 9.989, 22.272], [3.704, 8.483, 14.916], [2.031, 3.898, 18.374], [2.47, 2.595, 16.646], [6.914, 0.171, 17.935], [0.292, 2.524, 17.972], [0.01, 1.208, 15.415], [3.883, 0.907, 21.79], [2.125, 8.545, 23.8], [3.866, 0.909, 19.747], [2.991, 4.816, 14.979], [7.373, 0.908, 21.79], [0.378, 3.627, 21.977], [5.623, 8.549, 23.806], [2.129, 4.741, 22.265], [9.126, 6.104, 23.745], [5.628, 3.302, 23.792], [4.987, 1.642, 14.599], [9.358, 2.805, 14.746], [9.305, 3.466, 12.382], [7.589, 8.136, 18.319], [0.648, 3.71, 14.414], [6.362, 0.636, 15.938], [8.988, 4.064, 16.412], [1.1, 1.494, 16.654], [5.003, 2.248, 17.111], [7.909, 6.829, 15.602], [8.033, 4.505, 14.248], [2.07, 8.957, 18.03], [5.056, 9.534, 16.326], [2.309, 8.465, 16.403], [7.584, 5.155, 15.953], [7.093, 8.076, 14.587], [9.112, 8.749, 18.922], [3.066, 7.236, 13.387], [3.969, 1.059, 13.128], [5.448, 7.586, 14.558], [1.147, 0.152, 17.858], [5.443, 2.284, 19.714], [9.177, 7.481, 20.16], [3.091, 2.806, 13.635]]}, "structure_after_r2SCAN": {"cell_angstrom": [10.5, 10.5, 29.0], "elements": "O O Si O O O O O O Si Si O Si Si Si O O O Si O O O Si O O O Si Si O O Si O O O Si O Si O O Si O O O O O Si O Si O Si Si O O Si Si Si O O O O O Si O O O O Si Si O O O O Hf O O Hf Hf O O Hf O O O Hf O O O O O O O O O Hf O O O Hf Hf O O Hf O Hf O O Hf O Hf O Hf O O O Hf O Hf Hf O O O O O Hf Hf O Hf Hf Hf Hf O O O O O O Hf O O O O Hf O O O Zr O O O Zr O Ge O O O Ge O O Ge Ge Ge O Ge O O O O O", "tags": "011110111000001011111011111000010110111000100010011000110110111011010101211221211111222112112222112221111222212121111222221121121111112211222222111111111111111111111111", "positions_angstrom": [[4.499, 5.243, 8.019], [1.864, 2.296, 9.669], [5.991, 4.603, 11.618], [9.325, 2.338, 19.728], [4.969, 8.022, 11.747], [5.368, 9.921, 7.848], [7.471, 5.237, 11.713], [9.405, 9.442, 11.124], [10.405, 5.623, 10.392], [0.792, 3.009, 8.669], [7.914, 2.068, 6.395], [8.447, 5.785, 8.528], [2.76, 0.124, 5.654], [0.438, 2.083, 5.884], [9.379, 6.613, 9.556], [2.792, 8.955, 5.241], [3.399, 10.202, 13.941], [10.332, 7.91, 9.154], [0.615, 6.152, 11.787], [8.272, 7.241, 10.519], [1.233, 10.099, 10.136], [0.823, 3.657, 5.5], [5.287, 8.607, 10.282], [5.948, 1.339, 9.785], [7.761, 8.225, 12.835], [8.082, 1.565, 11.191], [1.627, 1.081, 10.764], [3.788, 9.513, 8.042], [1.086, 4.467, 7.95], [6.609, 2.054, 5.39], [2.963, 7.455, 6.072], [5.528, 7.336, 9.273], [4.731, 3.863, 5.764], [6.042, 3.034, 11.939], [4.721, 5.938, 9.45], [4.02, 1.155, 5.236], [4.044, 6.733, 12.127], [0.957, 7.726, 11.504], [6.753, 9.326, 10.512], [8.201, 5.135, 7.071], [9.337, 1.757, 5.642], [6.716, 5.608, 6.502], [0.268, 1.513, 11.595], [8.079, 3.522, 7.099], [2.84, 0.066, 7.274], [6.01, 0.874, 8.264], [5.626, 4.764, 10.081], [5.057, 2.26, 5.922], [9.622, 5.495, 6.301], [9.493, 2.359, 11.068], [6.435, 1.584, 11.296], [3.342, 8.028, 7.549], [1.396, 0.926, 5.194], [5.08, 5.308, 6.489], [2.126, 4.2, 13.713], [8.686, 4.975, 12.678], [7.493, 1.018, 7.585], [2.947, 1.01, 11.632], [4.958, 5.412, 12.573], [1.676, 6.366, 6.089], [3.547, 6.255, 10.574], [8.009, 8.614, 11.307], [9.89, 2.969, 9.601], [4.261, 6.503, 5.691], [3.954, 9.397, 9.692], [9.849, 6.063, 12.833], [0.707, 5.04, 6.438], [0.275, 8.83, 10.47], [0.707, 1.94, 7.466], [1.758, 5.13, 12.375], [5.08, 1.998, 7.535], [5.563, 0.602, 12.242], [9.226, 4.848, 22.053], [5.729, 10.372, 19.918], [3.929, 4.747, 17.945], [3.975, 2.261, 23.158], [7.475, 2.262, 23.16], [7.576, 9.684, 15.121], [5.724, 6.21, 23.533], [4.137, 6.464, 19.277], [2.09, 10.444, 20.039], [0.288, 8.351, 18.141], [0.496, 5.226, 18.017], [5.647, 9.058, 18.061], [0.471, 8.984, 21.777], [9.227, 3.405, 23.582], [3.974, 8.983, 21.774], [2.361, 2.43, 19.406], [3.74, 9.933, 18.318], [3.978, 6.262, 21.574], [2.373, 7.675, 19.126], [7.789, 1.868, 14.89], [7.469, 8.982, 21.775], [9.219, 10.096, 22.06], [7.472, 6.263, 21.574], [9.22, 0.962, 23.532], [7.571, 2.795, 18.051], [9.238, 3.898, 18.303], [5.722, 10.1, 22.063], [7.479, 3.733, 21.766], [2.224, 3.403, 23.576], [0.592, 6.592, 19.481], [2.216, 5.211, 19.895], [4.308, 3.351, 15.334], [9.175, 5.124, 19.92], [0.475, 6.264, 21.573], [5.727, 4.85, 22.051], [5.723, 0.965, 23.539], [0.471, 7.507, 23.163], [9.265, 10.344, 19.644], [3.973, 7.508, 23.163], [5.74, 7.679, 19.82], [9.219, 8.651, 23.587], [5.808, 5.116, 19.817], [5.854, 3.861, 18.052], [4.712, 7.318, 17.619], [7.412, 6.57, 19.512], [0.473, 2.26, 23.157], [2.222, 6.208, 23.529], [3.977, 3.732, 21.764], [2.223, 0.961, 23.53], [0.471, 1.013, 21.573], [6.039, 4.472, 15.95], [7.35, 1.325, 19.418], [7.469, 7.507, 23.164], [7.555, 5.359, 17.824], [0.577, 1.267, 19.49], [2.222, 10.095, 22.058], [3.786, 8.513, 14.827], [2.119, 3.993, 18.144], [2.555, 2.633, 16.474], [7.01, 0.255, 17.76], [0.376, 2.612, 17.765], [0.008, 1.235, 15.284], [3.98, 1.013, 21.576], [2.222, 8.65, 23.586], [3.97, 1.044, 19.524], [3.021, 4.863, 14.906], [7.47, 1.013, 21.576], [0.475, 3.733, 21.762], [5.72, 8.654, 23.592], [2.226, 4.847, 22.051], [9.223, 6.21, 23.531], [5.725, 3.407, 23.578], [5.023, 1.686, 14.5], [9.41, 2.851, 14.568], [9.338, 3.485, 12.301], [7.682, 8.229, 18.133], [0.731, 3.693, 14.304], [6.448, 0.701, 15.772], [9.059, 4.12, 16.233], [1.168, 1.566, 16.449], [5.049, 2.323, 17.003], [8.028, 6.894, 15.465], [8.052, 4.569, 14.103], [2.15, 9.072, 17.897], [5.125, 9.632, 16.175], [2.389, 8.518, 16.293], [7.663, 5.228, 15.797], [7.183, 8.135, 14.483], [9.205, 8.84, 18.731], [3.129, 7.262, 13.326], [4.006, 1.084, 13.054], [5.547, 7.62, 14.498], [1.232, 0.246, 17.679], [5.558, 2.389, 19.57], [9.263, 7.585, 19.98], [3.188, 2.891, 13.498]]}, "run_times": ["melt and quench of 2 cells with the learned potential PET-MAD, 64 runs (168 atoms): 2,061 to 5,232 s each on 4 vCPUs (AMD EPYC, Intel Xeon).", "r²SCAN relaxation, 128 runs (168 atoms): 105 to 713 s each on 16 vCPUs (AMD EPYC, Intel Xeon).", "HSE06 single point, 3 runs (168 atoms): 410 to 518 s each on 16 vCPUs (AMD EPYC)."]}